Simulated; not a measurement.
{"formula": "Hg2ZnS3", "space_group": "P3m1", "property": "surface energy and band edges", "of": {"face": "(0 1 -1 3)", "terminations": ["S, with Hg at 0.08 Å beneath it as cut", "Zn, with S at 0.33 Å beneath it as cut"]}, "method": {"name": "r²SCAN on a slab", "program": "dft"}, "notes": ["The cut breaks 6.8 Hg–S (2.52 to 2.55 Å) and 1.7 Zn–S (2.43 Å) bonds per nm², for the two new faces together.", "The slab's two sides differ, so its energy and stress are their means, and any pair of numbers is in the order of the terminations.", "The slab is bare and stoichiometric. A learned potential (PET-OMat) chose its cut.", "The values leave out spin–orbit coupling."], "caution": "Some of these results are doubtful; see the notes after them.", "values": {"mean_surface_energy_J_per_m2": null, "ionisation_energy_eV": null, "electron_affinity_eV": null}, "structure": {"cell": {"a": 4.041, "c": 10.07}, "sites": [["Hg", "1a", 0, 0, 0], ["Hg", "1b", "1/3", "2/3", 0.3522], ["Zn", "1c", "2/3", "1/3", 0.67], ["S", "1a", 0, 0, 0.2503], ["S", "1b", "1/3", "2/3", 0.6041], ["S", "1c", "2/3", "1/3", 0.9]], "relaxed_in": "r²SCAN", "starting_structure": "a calculated one from the Alexandria database", "slab": {"atoms": 48, "thickness_A": 19.4, "surface_cell": {"a": 4.04, "b": 14.69, "gamma": 97.9}}}, "ground_state": {"method": "r²SCAN", "program": "dft", "energy_above_hull_meV_per_atom": 55, "magnetic_order": "none"}, "notes_on_the_results": {"notes": ["As cut, the slab seems to have an electric field inside, from a polar cut or from charge that passes between its sides, and it wasn't relaxed. Another termination of this face needn't have one. Such a field tilts a slab's levels, and makes its energy depend on its thickness. So its figures are unreliable, and none is given as a value.", "The remaining notes are on the crystal's structure and ground state.", "In r²SCAN, a gap as narrow as this crystal's is often half the real one, or less."], "on_the_method": {"known_error": "None applies, since it gives no value."}}, "run_times": {"this_property": ["The learned potential PET-OMat, first guess at the structure, which DFT may not use (6 atoms): 10 s on 4 vCPUs (AMD EPYC).", "The learned potential PET-OMat, screening and relaxations of candidate slabs, 5 runs (at most 128 atoms): from 56 s (1 face) to 5.0 min (14 faces) on 16 vCPUs, summing to 9.9 min.", "r²SCAN relaxation in a fixed cell, 2 runs (12 k-points, cell with vacuum, 6 steps): 39 s (36 atoms) and 67 s (54 atoms) on 16 vCPUs (AMD EPYC).", "r²SCAN single point, 21 runs: from 27 s (36 atoms, 21 k-points, cell with vacuum) to 5.5 min (108 atoms, 20 k-points, cell with vacuum) on 16 vCPUs (AMD EPYC), summing to 32 min.", "r²SCAN single point, 9 runs: from 15 s (6 atoms, 238 k-points) to 71 s (6 atoms, 1,596 k-points) on 4 vCPUs, summing to 4.5 min.", "r²SCAN single point with band energies (54 atoms, 15 k-points, bands at 17 k-points, cell with vacuum): 1.7 min on 16 vCPUs (AMD EPYC).", "r²SCAN single point with band energies (6 atoms, 144 k-points, bands at 1 k-point): 5 s on 4 vCPUs (AMD EPYC).", "HSE06 single point with band energies (6 atoms, 144 k-points, bands at 1 k-point): 17 s on 16 vCPUs (AMD EPYC).", "HSE06 single point (36 atoms, 6 k-points, cell with vacuum): 88 s on 16 vCPUs (AMD EPYC).", "Together these used 13 vCPU-hours.", "These runs were for 9 cuts of its faces together."]}}